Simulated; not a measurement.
{"material": "amorphous SiO₂/largely crystalline HfO₂ with an oxide layer of 50% Ce and 50% Yb, at 3.6×10¹⁴ cations/cm²", "family": "thinner and thicker dipole layers between amorphous silica and largely crystalline hafnia", "design": {"dopant": "Ce", "codopant": "Yb", "share": 50, "cations": 4}, "added_cations_1e14_per_cm2": {"Ce": 1.81, "Yb": 1.81}, "method": "Learned potentials made this structure. NEP89 quenched the two films, and PET-MAD relaxed them, and then, with every mass set to 25 u, melted the middle of the stack at 5000 K, held it at 3200 K for 4.5 ps, cooled it to 1400 K in 9 ps and then to 100 K, and relaxed it. r²SCAN in VASP at 420 eV (PAW, Γ point, dipole correction) then relaxed it for up to 12 steps, towards 0.12 eV/Å. Atoms tagged 0 stayed where the potentials put them, and those tagged 2 moved as one body. A threshold shift is the vacuum step of a blank, which is the same stack with a layer of HfO₂, less this stack's. The learned potential is poor for open 4f shells, so it melted Lu in place of Yb, and only the DFT relaxation tells the two apart. There Yb is trivalent, with its 4f electrons held in the core, so their levels are left out of the gap. Our DFT code has no PAW file of Eu, Gd or Yb with 4f in the core, so VASP calculated these cells. The undoped ones are our DFT code's. The blank's layer has as many cations as this one. What HSE06 adds to the blank is taken from a blank with eight. No cell was tested for whether bonds still join the silica to the hafnia.", "check_against_measurements": "At this dose the method failed its check. With La, Al and Y, mean shifts from the blank were 0.165 V off, where predicting no shift gives 0.166, though the three came out in the measured order. From the stack with no layer, which wasn't the check's zero, they were 0.05 V off. The measured values were interpolated or scaled from other doses, and the other elements and quantities are unchecked at this one. No measured shift was compared for Ce. No measured shift was compared for Yb.", "limits": "There is no silicon channel, gate metal or fixed charge, and the layer was put at the interface by hand. The potentials have no explicit long-range electrostatics. PET-MAD's energies favour large dipoles more than r²SCAN's do, so it probably exaggerates differences between layers. The slab's free faces can set its gap. The melt's height is fixed by an assumed volume for each oxide, which the added thickness mostly repeats.", "note": "This is one small glass. Its step scatters from glass to glass by 0.6 to 1.2 V, depending on the layer, so only the mean of many is a prediction. A state's shares are of its weight inside VASP's PAW spheres, and another division would give other shares.", "zero_of_the_shifts": "The blank only adds HfO₂ to HfO₂, which should shift nothing, yet its vacuum step lies 0.21 ± 0.05 V from that of the stack with no layer, for an unknown cause. So the zero of these shifts is unsure by about that much, and those from the blank were mostly more negative than the measured ones.", "threshold_shift_of_all_cells_V": {"mean": -0.228, "standard_error": 0.074, "cells": 122, "mean_from_the_stack_with_no_layer": -0.015}, "r2SCAN": {"vacuum_step_hafnia_less_silica_eV": -1.928, "slab_gap_eV": 1.645, "highest_filled_state_shares": {"O": 0.88, "Si": 0.0, "Hf": 0.0, "Yb": 0.01, "Ce": 0.11}, "lowest_empty_state_shares": {"O": 0.01, "Si": 0.0, "Hf": 0.0, "Yb": 0.0, "Ce": 0.99}, "threshold_shift_V": 0.141, "largest_force_left_eV_per_angstrom": 0.195, "dopants": {"Ce": {"effective_coordination_number": 4.84, "oxygen_bond_angstrom": 2.227, "share_of_its_oxygens_on_Si": 0.2, "share_of_its_oxygens_on_Hf": 0.8}, "Yb": {"effective_coordination_number": 5.17, "oxygen_bond_angstrom": 2.195, "share_of_its_oxygens_on_Si": 0.58, "share_of_its_oxygens_on_Hf": 0.58}}, "Si_O_Si_bridges": 44, "oxygens_on_one_Si": 10, "O_O_bonds": 0}, "structure_from_the_learned_potentials": {"cell_angstrom": [10.5, 10.5, 28.0], "elements": "O O O O O Si Si O Si Si Si Si O O O O O O Si O O O Si O Si Si O Si Si O O O O O O Si O O O O Si O O O O Si Si Si O O O Si Si Si O O O O O O O Si O O O Si O O Si Si O O Hf O O O Hf Hf O O O O Hf O O Hf O O Hf O Hf O O O Hf O O O O O Hf Hf O O O O O O O Hf O O O O O O O Hf Hf Hf Hf O O O O O Hf O O Hf Hf O O Hf Hf O O Hf Hf O Hf Hf O O O O O O O Yb O Ce Yb O Ce", "tags": "00011101110100101100001110110011101000110001010010101100001001111000111112211211212111211122221112222112222221121112112221112222221211211211122111111111111", "positions_angstrom": [[0.65, 7.372, 8.64], [7.923, 1.244, 8.869], [8.606, 9.774, 5.856], [10.269, 4.329, 12.211], [3.18, 2.208, 14.44], [8.067, 6.575, 9.937], [7.054, 9.508, 6.299], [6.801, 6.229, 10.901], [8.145, 2.815, 9.247], [5.475, 5.634, 11.655], [3.577, 5.791, 7.231], [4.299, 8.262, 13.078], [9.646, 9.429, 8.164], [1.666, 3.479, 5.304], [8.906, 7.956, 10.148], [0.365, 2.667, 7.402], [10.28, 8.773, 15.497], [2.192, 6.752, 10.987], [6.63, 6.561, 7.034], [2.725, 1.775, 6.926], [2.504, 6.864, 6.632], [7.392, 6.573, 8.479], [6.266, 7.691, 17.976], [0.752, 1.277, 11.389], [6.479, 2.84, 11.865], [6.426, 0.661, 8.606], [5.563, 0.276, 9.915], [10.291, 4.381, 10.588], [10.016, 9.482, 6.596], [9.395, 3.806, 5.532], [9.542, 2.988, 10.105], [9.269, 5.48, 10.014], [3.1, 0.249, 10.888], [0.58, 0.2, 6.413], [5.255, 1.731, 11.952], [1.262, 1.297, 7.415], [8.175, 3.65, 7.844], [7.003, 2.709, 5.605], [6.91, 3.155, 10.279], [4.17, 5.103, 10.811], [0.353, 3.848, 6.256], [1.536, 0.612, 8.844], [5.041, 6.431, 7.323], [5.916, 4.279, 12.456], [3.737, 4.37, 6.485], [1.668, 6.966, 12.513], [5.783, 1.675, 5.914], [3.136, 2.977, 5.92], [6.398, 9.105, 19.055], [4.432, 2.27, 5.187], [4.634, 8.394, 14.699], [7.929, 3.869, 6.258], [2.669, 5.409, 10.23], [1.515, 0.277, 10.439], [6.676, 9.743, 7.872], [6.801, 7.912, 6.129], [5.627, 1.62, 7.549], [6.175, 0.134, 5.473], [4.97, 6.881, 12.566], [0.434, 5.36, 6.872], [0.163, 8.031, 6.179], [10.243, 8.528, 9.391], [0.712, 9.323, 10.424], [7.781, 2.399, 12.694], [2.669, 8.119, 13.096], [0.928, 6.899, 7.085], [2.892, 5.455, 8.663], [7.207, 5.324, 6.147], [4.667, 0.356, 11.271], [10.348, 5.672, 13.45], [1.373, 4.396, 10.25], [2.254, 3.392, 16.531], [1.164, 10.29, 18.68], [1.524, 0.132, 20.8], [10.268, 8.237, 22.81], [10.277, 6.523, 19.082], [4.986, 4.992, 18.776], [3.271, 1.548, 21.283], [4.939, 8.56, 17.28], [6.66, 6.614, 19.176], [6.772, 0.178, 22.755], [2.854, 9.318, 18.513], [10.269, 6.797, 21.286], [1.96, 6.773, 16.956], [3.996, 5.403, 15.171], [8.753, 4.67, 18.679], [5.02, 7.911, 20.996], [8.03, 0.506, 16.912], [1.697, 5.741, 18.717], [4.831, 3.398, 17.472], [5.02, 9.384, 22.385], [8.531, 5.383, 20.801], [3.27, 0.179, 22.756], [8.517, 7.909, 20.999], [4.256, 3.501, 15.524], [5.281, 0.707, 17.022], [10.289, 3.211, 14.6], [6.766, 8.237, 22.813], [5.02, 2.662, 20.993], [6.772, 5.427, 22.755], [5.02, 4.134, 22.384], [1.721, 2.694, 18.359], [1.24, 0.99, 16.954], [10.273, 5.428, 22.76], [3.27, 5.429, 22.758], [3.271, 8.239, 22.811], [8.531, 0.131, 20.801], [1.523, 5.381, 20.801], [10.272, 0.177, 22.758], [9.264, 10.396, 15.324], [0.093, 0.791, 14.193], [8.521, 2.66, 20.998], [3.132, 1.326, 19.133], [0.101, 1.479, 19.208], [7.701, 9.998, 14.356], [1.52, 7.91, 21.0], [0.295, 4.127, 18.49], [3.806, 7.059, 16.161], [3.269, 6.799, 21.285], [6.768, 6.798, 21.286], [1.521, 9.384, 22.386], [7.496, 8.31, 17.016], [6.866, 1.216, 19.181], [3.472, 6.584, 19.208], [5.025, 0.135, 20.8], [10.272, 2.987, 22.808], [8.521, 9.383, 22.385], [6.769, 2.988, 22.809], [1.523, 2.66, 20.996], [1.523, 4.133, 22.385], [8.106, 10.093, 18.718], [3.273, 2.988, 22.81], [6.803, 3.963, 18.92], [4.579, 10.256, 18.662], [6.77, 1.55, 21.285], [1.604, 5.591, 13.395], [9.97, 9.288, 18.387], [8.524, 4.133, 22.385], [1.387, 2.094, 15.212], [8.525, 3.17, 17.229], [6.646, 2.385, 17.48], [10.272, 1.546, 21.284], [5.022, 5.384, 20.799], [2.985, 4.162, 18.962], [4.874, 9.574, 12.305], [6.324, 3.1, 15.475], [8.632, 5.444, 13.556], [0.031, 7.142, 12.618], [10.3, 5.853, 15.154], [6.157, 9.712, 15.714], [5.412, 6.287, 17.197], [8.368, 4.256, 15.188], [9.862, 2.175, 12.61], [8.432, 5.714, 17.063], [9.988, 7.246, 16.756]]}, "structure_after_r2SCAN": {"cell_angstrom": [10.5, 10.5, 28.0], "elements": "O O O O O Si Si O Si Si Si Si O O O O O O Si O O O Si O Si Si O Si Si O O O O O O Si O O O O Si O O O O Si Si Si O O O Si Si Si O O O O O O O Si O O O Si O O Si Si O O Hf O O O Hf Hf O O O O Hf O O Hf O O Hf O Hf O O O Hf O O O O O Hf Hf O O O O O O O Hf O O O O O O O Hf Hf Hf Hf O O O O O Hf O O Hf Hf O O Hf Hf O O Hf Hf O Hf Hf O O O O O O O Yb O Ce Yb O Ce", "tags": "00011101110100101100001110110011101000110001010010101100001001111000111112211211212111211122221112222112222221121112112221112222221211211211122111111111111", "positions_angstrom": [[0.65, 7.372, 8.64], [7.923, 1.244, 8.869], [8.606, 9.774, 5.856], [10.256, 4.343, 12.183], [3.129, 2.165, 14.399], [8.066, 6.576, 9.934], [7.054, 9.508, 6.299], [6.808, 6.219, 10.907], [8.138, 2.815, 9.243], [5.472, 5.626, 11.641], [3.577, 5.791, 7.231], [4.259, 8.25, 13.056], [9.646, 9.429, 8.164], [1.666, 3.479, 5.304], [8.909, 7.951, 10.151], [0.365, 2.667, 7.402], [10.314, 8.833, 15.588], [2.184, 6.727, 10.964], [6.63, 6.561, 7.034], [2.725, 1.775, 6.926], [2.504, 6.864, 6.632], [7.392, 6.573, 8.479], [6.239, 7.606, 17.936], [0.775, 1.277, 11.387], [6.473, 2.839, 11.87], [6.426, 0.661, 8.606], [5.58, 0.268, 9.924], [10.29, 4.382, 10.558], [10.016, 9.482, 6.596], [9.395, 3.806, 5.532], [9.535, 2.981, 10.105], [9.268, 5.475, 9.982], [3.111, 0.237, 10.869], [0.58, 0.2, 6.413], [5.252, 1.73, 11.949], [1.262, 1.297, 7.415], [8.175, 3.65, 7.844], [7.003, 2.709, 5.605], [6.908, 3.15, 10.287], [4.172, 5.073, 10.804], [0.353, 3.848, 6.256], [1.536, 0.612, 8.844], [5.041, 6.431, 7.323], [5.91, 4.277, 12.462], [3.737, 4.37, 6.485], [1.636, 6.969, 12.474], [5.783, 1.675, 5.914], [3.136, 2.977, 5.92], [6.382, 9.032, 19.002], [4.432, 2.27, 5.187], [4.566, 8.324, 14.687], [7.929, 3.869, 6.258], [2.672, 5.379, 10.222], [1.527, 0.268, 10.43], [6.676, 9.743, 7.872], [6.801, 7.912, 6.129], [5.627, 1.62, 7.549], [6.175, 0.134, 5.473], [4.939, 6.878, 12.533], [0.434, 5.36, 6.872], [0.163, 8.031, 6.179], [10.243, 8.526, 9.389], [0.722, 9.318, 10.418], [7.77, 2.396, 12.717], [2.628, 8.143, 13.03], [0.928, 6.899, 7.085], [2.892, 5.455, 8.663], [7.207, 5.324, 6.147], [4.67, 0.351, 11.269], [10.32, 5.666, 13.412], [1.372, 4.369, 10.231], [2.215, 3.326, 16.488], [1.133, 10.221, 18.607], [1.492, 0.022, 20.733], [10.236, 8.127, 22.743], [10.247, 6.431, 19.026], [4.94, 4.899, 18.723], [3.239, 1.438, 21.217], [4.916, 8.488, 17.244], [6.629, 6.532, 19.135], [6.74, 0.069, 22.688], [2.815, 9.253, 18.415], [10.237, 6.687, 21.22], [1.903, 6.694, 16.915], [3.963, 5.347, 15.199], [8.722, 4.563, 18.623], [4.988, 7.802, 20.93], [7.974, 0.416, 16.834], [1.652, 5.651, 18.659], [4.784, 3.317, 17.428], [4.988, 9.275, 22.318], [8.499, 5.273, 20.734], [3.238, 0.069, 22.69], [8.485, 7.799, 20.932], [4.206, 3.438, 15.494], [5.253, 0.626, 16.991], [10.294, 3.228, 14.551], [6.734, 8.127, 22.746], [4.988, 2.553, 20.926], [6.74, 5.318, 22.689], [4.989, 4.024, 22.317], [1.688, 2.613, 18.316], [1.208, 0.946, 16.913], [10.241, 5.318, 22.693], [3.239, 5.32, 22.691], [3.239, 8.129, 22.744], [8.5, 0.022, 20.734], [1.491, 5.272, 20.734], [10.241, 0.067, 22.691], [9.204, 10.359, 15.255], [0.003, 0.804, 14.149], [8.489, 2.55, 20.931], [3.096, 1.233, 19.081], [0.067, 1.389, 19.16], [7.68, 9.796, 14.31], [1.488, 7.8, 20.933], [0.258, 4.037, 18.434], [3.75, 7.008, 16.158], [3.237, 6.689, 21.219], [6.736, 6.689, 21.22], [1.489, 9.274, 22.319], [7.475, 8.204, 16.967], [6.843, 1.141, 19.119], [3.428, 6.492, 19.148], [4.993, 0.026, 20.733], [10.24, 2.877, 22.741], [8.489, 9.273, 22.319], [6.737, 2.879, 22.742], [1.491, 2.55, 20.929], [1.491, 4.023, 22.318], [8.076, 10.032, 18.666], [3.241, 2.878, 22.743], [6.764, 3.888, 18.844], [4.547, 10.172, 18.607], [6.738, 1.44, 21.218], [1.587, 5.602, 13.372], [9.932, 9.218, 18.386], [8.492, 4.024, 22.318], [1.348, 2.054, 15.175], [8.479, 3.085, 17.163], [6.596, 2.322, 17.425], [10.24, 1.437, 21.217], [4.99, 5.274, 20.732], [2.945, 4.083, 18.895], [4.856, 9.577, 12.322], [6.27, 3.037, 15.44], [8.598, 5.425, 13.518], [-0.001, 7.136, 12.572], [10.252, 5.876, 15.106], [6.128, 9.622, 15.681], [5.367, 6.22, 17.179], [8.335, 4.206, 15.138], [9.861, 2.187, 12.556], [8.412, 5.627, 17.033], [9.919, 7.206, 16.736]]}, "run_times": ["melt and quench of 2 cells with the learned potential PET-MAD, 64 runs (155 atoms): 1,972 to 4,486 s each on 4 vCPUs (AMD EPYC, Intel Xeon).", "r²SCAN relaxation in VASP, 128 runs (155 atoms): 1,279 to 12,850 s each on 16 vCPUs (AMD EPYC, Intel Xeon).", "HSE06 single point in VASP, 4 runs (155 atoms): 1,274 to 2,523 s each on 16 vCPUs (AMD EPYC, Intel Xeon)."]}